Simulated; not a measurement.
{"formula": "BaY2S4", "space_group": "Cmcm", "property": "relaxed structure and formation energy", "method": {"name": "r²SCAN+rVV10", "program": "dft"}, "notes": ["A learned potential took the relaxation's first steps, and DFT finished it. No distortion of lower symmetry was looked for, except any that an order of spins or orbitals brings, so the crystal may be unstable against one.", "The hull is built from a list of measured and predicted phases of these elements, in the same method. Most of those were relaxed by a learned potential and then loosely by DFT, which in a few left the potential's cell as it was.", "In our tests the cohesive energies of 22 transition metals missed by 0.4 eV per atom on average, and a compound carries its elements' errors in proportion.", "A label such as S1 counts that element's sites, in the structure's order.", "The formation energy is relative to bcc Ba, hcp Y (ferromagnetic in r²SCAN+rVV10, unlike the real metal; the moments lower that metal by about 40 meV per Y atom) and orthorhombic S₈.", "The gap in r²SCAN+rVV10 is typically 20 to 30% too narrow, by our tests."], "values": {"formation_energy_eV_per_atom": -2.482, "energy_above_hull_meV_per_atom": 29, "cohesive_energy_eV_per_atom": 5.8, "band_gap_eV": 1.64, "gap_is_direct": false, "least_direct_gap_eV": 1.87, "density_g_per_cm3": 4.1, "volume_Å3_per_atom": 25.64, "magnetic_order": "none", "dimensions_of_bonding": 3, "is_polar": false, "nearest_neighbours_Å": {"Y–S": 2.65, "Ba–S": 3.06}, "neighbours": {"Ba": "8 S (2 at 3.06, 4 at 3.19 and 2 at 3.69 Å) [1 more S at 4.27 Å]", "Y": "6 S at 2.65 to 2.83 Å [YS₆ octahedron, angles 84 to 95°]", "S1": "4 Y at 2.83 Å and 2 Ba at 3.69 Å", "S2": "2 Y at 2.65 Å (139° apart) and 2 Ba at 3.06 Å", "S3": "3 Y (2 at 2.73 and 1 at 2.74 Å) and 2 Ba at 3.19 Å"}, "shortest_distances_of_other_pairs_Å": {"Y–Y": 3.98}, "lowest_mixture_of_other_formulas": [{"formula": "Y2S3", "space_group": "Pnma", "share_of_atoms": 0.714, "formation_energy_eV_per_atom": -2.427, "structure_is_from": "the Materials Project"}, {"formula": "BaS", "space_group": "Fm-3m", "share_of_atoms": 0.286, "formation_energy_eV_per_atom": -2.448, "structure_is_from": "the Materials Project"}], "energy_above_that_mixture_meV_per_atom": -49}, "measured": ["Measured on BaY2S4 (CaFe2O4 type, Pnma): density 4.03 g/cm³ (X-ray density).", "Measured on BaY2S4 (CaFe2O4 type, Pnma): density 4.1 g/cm³ (pycnometry)."], "structure": {"cell": {"a": 4.026, "b": 13.143, "c": 13.567}, "sites": [["Ba", "4c", 0, 0.1108, 0.25], ["Y", "8f", 0, 0.3653, 0.0671], ["S", "4a", 0, 0, 0], ["S", "4c", 0, 0.4358, 0.25], ["S", "8f", 0, 0.2671, 0.6107]], "relaxed_in": "r²SCAN+rVV10", "before_relaxation": {"source": "a calculated one from the Alexandria database", "space_group": "Cmcm", "cell": {"a": 4.057, "b": 13.247, "c": 13.687}, "sites": [["Ba", "4c", 0, 0.1102, 0.25], ["Y", "8f", 0, 0.3653, 0.0671], ["S", "4a", 0, 0, 0], ["S", "4c", 0, 0.4353, 0.25], ["S", "8f", 0, 0.2666, 0.61]]}}, "notes_on_the_results": {"notes": ["Through its 8 S, Ba shares faces with 2 Ba, edges with 10 Y, and corners with 2 Ba and 4 Y. Through its 6 S, Y shares edges with 5 Ba and 5 Y, and corners with 2 Ba and 3 Y (Y–S–Y 139 to 180°).", "The crystal lies 29 meV per atom above another structure of this formula, one from the Materials Project in space group Pnma. That structure has a formation energy of −2.511 eV per atom and 25.5 Å³ per atom, and is listed with 28 atoms in its primitive cell. On its own mesh of k-points, that structure's gap is 2.1 eV in r²SCAN+rVV10. The Materials Project or the COD lists a sample in that space group.", "The Y₂S₃ in the mixture lies 10 meV per atom below a measured form, which is in space group P2_1/m (COD 4030479).", "No moments survive from a start with parallel spins.", "The band gap is indirect, from Γ to the zone-boundary point k = (0, 1, 0). The least direct gap lies at a point near k = (0, 1, 0.17). Here k is in the reciprocal axes of the conventional cell."], "on_the_method": {"known_error": "On compounds with a large volume per atom in our tests, it missed measured formation enthalpies by 0.06 eV per atom and volumes by 1.7% on average. Its competing phases and elements may have used any of our builds. Put on one zero, their energies agreed within 0.13 meV per atom in nine of ten, but about one magnetic run in fifty ended in another state."}}, "run_times": {"relaxation_and_ground_state": ["The learned potential PET-MAD, first guess at the structure, which DFT may not use (14 atoms): 11 s on 4 vCPUs (Intel Xeon).", "r²SCAN+rVV10 single point, 2 runs (14 atoms): 15 s (108 k-points) and 18 s (24 k-points, spin-polarised) on 4 vCPUs (AMD EPYC).", "r²SCAN+rVV10 relaxation (14 atoms, 24 k-points, 5 steps): 16 s on 4 vCPUs (AMD EPYC).", "r²SCAN+rVV10 single point with band energies (14 atoms, 24 k-points, bands at 61 k-points): 6 s on 16 vCPUs (AMD EPYC).", "r²SCAN+rVV10 single point with band energies, 2 runs (14 atoms, 24 k-points): 10 s (bands at 10 k-points) and 10 s (bands at 9 k-points) on 4 vCPUs (AMD EPYC).", "Together these used 6.9 vCPU-minutes."]}}